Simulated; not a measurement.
{"material": "amorphous B₆₆Al₂₄Ba₁₀ oxide", "nominal_atomic_percent": {"Al": 9.8, "B": 26.94, "Ba": 4.08, "O": 59.18}, "how_its_cells_were_made": "The learned potential PET-MAD-S 1.6 cooled 6 melts of about 100 atoms (starting temperature 2900 to 4000 K) at 80 to 110 K/ps, with its pressure corrected to DFT's, to 45% of their starting temperature, and then to 300 K in a few ps. VASP, in r²SCAN+rVV10 without spin, then relaxed each glass's atoms and volume at 0 K. Springs kept the hot anions from pairing. So fast a quench leaves more disorder than a real glass has, and the composition may really crystallise or unmix.", "cell": "Number 6 of 6. One cell's values scatter about the glass's.", "atoms_in_the_cell": {"Al": 10, "B": 26, "Ba": 4, "O": 58}, "structure": {"method": "A learned potential's quench, last relaxed in r²SCAN+rVV10 by our DFT code.", "cubic_cell_side_angstrom": 10.738, "positions_angstrom": {"Al": [[5.98, 2.72, 1.04], [6.48, 10.39, 1.81], [5.38, 6.02, 4.82], [6.32, 0.07, 5.0], [0.38, 6.98, 3.8], [4.39, 5.27, 1.83], [8.0, 8.37, 7.97], [9.76, 0.13, 1.98], [4.3, 8.81, 0.64], [8.62, 7.03, 2.64]], "B": [[6.87, 8.53, 10.37], [3.27, 0.99, 7.91], [2.75, 1.81, 10.22], [1.49, 8.79, 7.91], [5.48, 4.33, 6.91], [2.76, 4.07, 0.12], [4.83, 2.55, 5.26], [3.97, 0.65, 1.5], [7.52, 4.61, 5.42], [2.04, 7.84, 5.75], [5.75, 6.53, 0.45], [3.03, 6.78, 3.77], [9.69, 5.28, 4.63], [10.55, 8.42, 1.2], [3.33, 9.76, 8.99], [10.42, 7.15, 8.18], [8.69, 2.2, 0.53], [10.0, 6.2, 0.4], [6.01, 8.49, 6.2], [8.93, 10.37, 5.98], [0.16, 4.94, 9.05], [0.34, 0.06, 4.71], [1.99, 1.23, 5.65], [4.11, 2.65, 3.06], [6.38, 8.41, 3.68], [4.71, 3.94, 9.41]], "Ba": [[2.25, 4.21, 6.88], [10.13, 0.34, 9.12], [0.9, 2.89, 2.85], [7.86, 4.43, 9.22]], "O": [[6.8, 5.11, 4.38], [0.8, 7.83, 5.26], [4.2, 6.05, 3.45], [4.91, 3.02, 6.54], [1.32, 2.36, 5.38], [5.48, 1.04, 1.42], [7.03, 7.69, 2.75], [0.24, 3.76, 8.51], [10.19, 8.01, 2.51], [7.69, 2.83, 1.25], [0.56, 6.11, 8.36], [8.15, 10.41, 1.86], [6.07, 9.26, 0.5], [6.63, 7.16, 10.34], [8.9, 4.4, 5.28], [5.89, 5.24, 0.81], [7.8, 9.06, 9.58], [9.23, 6.55, 4.22], [3.76, 8.78, 9.76], [4.75, 5.37, 6.26], [3.01, 1.17, 6.6], [3.13, 7.31, 5.05], [4.61, 7.1, 1.02], [5.95, 7.77, 4.86], [5.37, 4.47, 8.36], [3.44, 1.58, 2.56], [3.43, 4.44, 9.69], [2.65, 1.84, 8.83], [5.29, 3.02, 10.21], [5.63, 9.75, 6.17], [3.91, 10.0, 1.81], [1.97, 6.86, 2.98], [8.04, 0.06, 5.08], [4.07, 10.73, 8.39], [10.31, 5.14, 10.33], [6.58, 7.76, 7.15], [8.6, 9.79, 7.17], [1.69, 0.05, 5.01], [10.29, 10.57, 5.81], [10.65, 0.33, 3.46], [10.64, 9.72, 0.9], [2.12, 2.85, 0.17], [9.85, 1.72, 1.2], [5.62, 1.6, 4.73], [8.59, 2.08, 9.93], [9.08, 6.98, 8.15], [10.67, 7.41, 0.26], [0.27, 5.15, 4.29], [3.89, 3.1, 4.36], [2.36, 8.26, 7.01], [2.81, 4.8, 1.24], [0.19, 8.43, 8.08], [3.35, 0.84, 0.17], [1.92, 9.81, 8.72], [6.97, 4.32, 6.63], [8.98, 6.02, 1.28], [6.09, 9.74, 3.5], [4.9, 3.49, 2.28]]}}, "density": {"method": "The volume that VASP's r²SCAN+rVV10 gave after the learned potential's quench.", "known_error": "It was 4% from the measured density (root mean square) in 45 oxide glasses and dense films.", "g_per_cm3": 2.72}, "thermal_conductivity": {"method": "Calculated by the harmonic theory of Allen and Feldman, in r²SCAN+rVV10 without spin, by our plane-wave PAW DFT code. That relaxed the cell's atoms again at its volume, to 0.003 eV/Å, and found its force constants by perturbation theory, at 500 eV and Γ. They were interpolated to 4×4×4 wavevectors, with the long-ranged forces of the Born charges. A mode's diffusivity sums its couplings to the others by the heat flux, and we gave that sum's delta function a Gaussian's standard deviation of 1.9 meV, which is four spacings of the lower half of the modes. The modes have Bose–Einstein statistics, and the structure is frozen at every temperature. Anharmonicity, the long free paths of sound waves, any electrons' heat and a film's interfaces are left out.", "known_error": "It usually reads low, and it failed its check on films. For about 55 bulk oxide glasses at room temperature, it gave a median 0.8 of the measured value, and 0.65 to 1.1 for eight in ten. About a quarter of those were measured as diffusivities, which we multiplied by our own heat capacities. For 19 oxide and nitride films the median was 0.8 too, but that range was 0.5 to 1.6, and it predicted the changes between one laboratory's films no better than assuming none. In–Zn and In–Ga–Zn oxides read 0.45 to 0.75, and no oxide of Hf or Zr could be checked. Other temperatures are nearly unchecked, and the cold values can be much lower still, as Si₃N₄'s was at 100 K.", "cautions": ["Some of these results are doubtful; see the notes after them."], "at_300_k_w_per_m_k": 0.564, "along_x_y_and_z_at_300_k_w_per_m_k": [0.515, 0.53, 0.648], "by_temperature_w_per_m_k": {"100 K": 0.295, "150 K": 0.39, "200 K": 0.463, "250 K": 0.519, "300 K": 0.564, "400 K": 0.631, "500 K": 0.677, "600 K": 0.71}, "notes_on_the_results": {"cautions": ["In this cell, some interpolated modes away from Γ are imaginary, and are left out."]}}, "dielectric_response": {"method": "Perturbation theory in r²SCAN+rVV10 by our DFT code, on a shifted 2×2×2 mesh, with the ions' part from the harmonic modes at Γ. One soft mode can dominate that part in a cell.", "known_error": "These weren't themselves checked against measurements. In 356 oxide cells both constants were a median 2% above those of a method in VASP, whose static constant erred by about 25% against measured oxides. That one was 1.6 to 1.8 times too high for five of nine films with much La or Zr, and only 0.4 to 0.6 of the four highest measured constants, those of Nb₂O₅, SrTa₂O₆, LaLuO₃ and a bismuth borate.", "electronic_dielectric_constant": 2.42, "static_dielectric_constant": 7.89, "mean_born_charges_e": {"Al": 2.69, "B": 2.14, "Ba": 2.63, "O": -1.61}}, "run_times": ["r²SCAN+rVV10 relaxation, perturbation theory with a field and Allen–Feldman sums in our DFT code (98 atoms): 425 s on 16 vCPUs (AMD EPYC)."]}